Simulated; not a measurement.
{"formula": "Zr2Nb2Pt", "space_group": "I4/mmm", "property": "plasma frequency and Fermi velocity", "method": {"name": "r²SCAN", "program": "The DFT code and BoltzTraP2 26.3.1", "known_error": "In our tests on 28 metals, its plasma frequencies missed the measured ones by 13% in the median and were mostly too high, most of all in the magnets Fe and FeSn, at 1.7 and 2.6 times the measured."}, "notes": ["BoltzTraP2 interpolated the bands from 525 irreducible k-points. The sums over the Fermi surface are at 300 K, without spin–orbit coupling. The plasma frequency is Drude's, unscreened. All electrons are taken to have one mean free path λ, which isn't calculated. Correlations that make electrons heavier are left out."], "structure": {"cell": {"a": 3.382, "c": 16.636}, "sites": [["Zr", "4e", 0, 0, 0.4018], ["Nb", "4e", 0, 0, 0.2052], ["Pt", "2a", 0, 0, 0]], "relaxed_in": "r²SCAN", "starting_structure": "a calculated one, made by putting other elements into a structure from the Materials Project or the Crystallography Open Database and relaxing it with the learned potential PET-OMat"}, "values": {"plasma_frequency_eV": 4.84, "rms_fermi_velocity_1e5_m_per_s": 4.4, "resistivity_times_mean_free_path_1e-16_ohm_m2": 9.7, "lowest_plasma_frequency_eV": 4.03, "highest_plasma_frequency_eV": 5.19, "resistivity_times_mean_free_path_along_best_axis_1e-16_ohm_m2": 8.57, "resistivity_times_mean_free_path_along_worst_axis_1e-16_ohm_m2": 13.2}, "ground_state": {"method": "r²SCAN", "program": "dft", "energy_above_hull_meV_per_atom": 12, "magnetic_order": "none"}, "notes_on_the_results": {"notes": ["The plasma frequency is 5.19 eV in the ab plane and 4.03 along c, with a root mean square of 4.84. On their own k-mesh, these sums have 0.88 states per eV and atom at the Fermi level.", "The resistivity times λ is 8.57 × 10⁻¹⁶ Ω m² in the ab plane and 13.2 along c, with a harmonic mean of 9.70."]}, "run_times": {"this_property": ["r²SCAN single point with band energies, 4 runs (5 atoms, 512 k-points): from 13 s (bands at 87 k-points) to 19 s (bands at 320 k-points) on 4 vCPUs (AMD EPYC), summing to 68 s.", "r²SCAN single point with band energies (5 atoms, 512 k-points, bands at 525 k-points): 11 s on 16 vCPUs (AMD EPYC).", "BoltzTraP2, band interpolation and Boltzmann transport, 3 runs (5 atoms, 5 bands): from 5 s (87 irreducible k-points) to 7 s (525 irreducible k-points) on 4 vCPUs (AMD EPYC), summing to 18 s.", "Together these used 8.7 vCPU-minutes."]}}